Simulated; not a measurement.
{"formula": "K2InGaF6", "space_group": "R-3", "property": "electric field gradients and quadrupole couplings", "method": {"name": "r²SCAN", "program": "dft", "known_error": "In our tests on 74 crystals, 83 quadrupole couplings of various elements lay typically 10% from the measured ones, and within 25% four times in five, though small ones can be far off."}, "notes": ["The gradients are for atoms at rest. Vzz is the tensor's principal value of largest size. A coupling is the size of eQVzz/h, for the isotope's tabulated quadrupole moment Q (Stone, IAEA, INDC(NDS)-0833, 2021).", "Spin–orbit coupling is left out, which can move the gradients at and beside In. In our tests it moved some heavy elements' by next to nothing, and Bi's in Bi₂Se₃ by over half.", "The remaining notes are on the crystal's structure and ground state.", "The gap of a halide in r²SCAN is typically 25 to 35% too narrow, by our tests."], "structure": {"cell": {"a": 6.357, "c": 14.447}, "sites": [["K", "6c", 0, 0, 0.2606], ["In", "3a", 0, 0, 0], ["Ga", "3b", 0, 0, 0.5], ["F", "18f", 0.0415, 0.2622, 0.5764]], "relaxed_in": "r²SCAN", "starting_structure": "a calculated one from the Alexandria database"}, "values": {"sites": {"K": {"Vzz_1e21_V_per_m2": 1.13, "asymmetry": 0.0, "isotope": "39K", "quadrupole_coupling_size_MHz": 1.64, "highest_NQR_line_MHz": 0.822}, "In": {"Vzz_1e21_V_per_m2": 2.21, "asymmetry": 0.0, "isotope": "115In", "quadrupole_coupling_size_MHz": 41.3, "highest_NQR_line_MHz": 6.88}, "Ga": {"Vzz_1e21_V_per_m2": -0.068, "asymmetry": 0.0, "Vzz_axis": "along c", "isotope": "69Ga", "quadrupole_coupling_size_MHz": 0.279, "highest_NQR_line_MHz": 0.14}, "F": {"Vzz_1e21_V_per_m2": 8.62, "asymmetry": 0.04}}}, "ground_state": {"method": "r²SCAN", "program": "dft", "energy_above_hull_meV_per_atom": 66, "magnetic_order": "none"}, "notes_on_the_results": {"notes": ["By Löwdin's projections, Ga's p orbital along the axis of Vzz holds 0.40 electrons, and the two across it 0.38 each on average. These counts move charge from anions to cations, so they compare only between sites with like neighbours, and to about 0.03 electron. In our tests an imbalance of under 0.2 electron followed the gradient poorly."]}, "run_times": {"this_property": ["r²SCAN single point with electric field gradients (10 atoms, 6×6×6 k-mesh): 13 s on 4 vCPUs (Intel Xeon).", "r²SCAN single point (10 atoms, 6×6×6 k-mesh): 15 s on 4 vCPUs (Intel Xeon).", "Together these used 1.9 vCPU-minutes."]}}